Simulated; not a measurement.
{"step": "H in the O vacancy → the vacancy + H on a nearby anion, in a cell of charge +1", "site": "a vacancy of O", "place": "0.3 Å into the amorphous Al₂O₃ from interface 1, the upper (110) face of In₀.₅Ga₀.₅As under Al₂O₃", "stack": "Al₂O₃ on In₀.₅Ga₀.₅As(110)", "series": ["the reactions of one O vacancy (at O114, a vacancy of O) in a stack of Al₂O₃ on In₀.₅Ga₀.₅As(110), by the reagent", "the step H in the O vacancy → the vacancy + H on a nearby anion, in a cell of charge +1, at the O vacancy of amorphous Al₂O₃ in a stack of Al₂O₃ on In₀.₅Ga₀.₅As(110), by its depth at interface 1, the upper (110) face of In₀.₅Ga₀.₅As under Al₂O₃"], "model": "The clean cell has 262 atoms and is 11.8 × 12.5 Å in the plane. It repeats 18 Å of In₀.₅Ga₀.₅As and 12 Å of amorphous Al₂O₃, with no vacuum. The cell is a periodic stack of 18 Å of In₀.₅Ga₀.₅As(110), at its own r²SCAN lattice in the plane, and 12 Å of amorphous Al₂O₃, of about 3.2 g/cm³. The alloy is ordered, with In and Ga in alternate (110) planes, and Ga in the outer ones. The channel's two faces have 8 Ga–O, 4 As–Al, 2 Ga–H and 2 As–H bonds. The film has just enough oxygen to close every shell. The learned potentials NEP89 and PET-MAD melted the film and cooled it over about 110 ps, with restraints that kept the faces' chosen bonds, the layers and a small dipole, and kept it from crystallising. It was chosen from several such quenches for a clean gap and a weak field in the channel, in r²SCAN. r²SCAN made and undid 12 defects in it, to let it settle, and relaxed its atoms and its period. A real interface has many local structures, and this is only one model. Its faces' As was allowed to bond to the film's metal but not to O, which sets a large dipole. Six As and two Ga atoms there are threefold. In HSE06 the film's bands, and probably its defects' levels with them, lie 1.5 eV lower against the channel than on a cation-terminated (001) face, and the barrier for electrons is 1.2 eV in place of 2.8. Measured barriers are nearer the latter.", "method": "Plane-wave PAW DFT in our DFT code, with waves that fade out about a cutoff of 510 eV and end at 561, the one k-point (¼, ¼, ¼) and 0.01 eV of Gaussian smearing. A model of springs sketched routes for this step, with its possible partners and the sides from which they meet. A learned potential followed those, and proposed 4 routes. The meta-GGA r²SCAN took a single point at each one's top, and relaxed the ends of each, with all atoms free in a fixed lattice. It ran a climbing-image nudged elastic band of five inner images on 2 of them, and the one with about the lowest top is given, with a preference for the named bonds and for low ends. The screened hybrid HSE06 then relaxed that route's ends and band again. The values in the double range-separated hybrid HISS are single points on HSE06's structures. A charge's periodic images are removed by this study's own solution of Komsa and Pasquarello's model for layered dielectrics. A band edge is the bulk's in the same functional, lined up by the potential in its layer. Every functional's start, top and end were solved with a search for lower electronic states. This is one step at one site of one model, and another mechanism can be lower. The energies have no vibrations, tunnelling or temperature.", "known_errors": "Against 10 measured activation energies of H₂'s reaction with dangling bonds and of the H's loss, with zero-point terms, HSE06 was 0.35 eV off on average (16% of their size). That missed our marks, but beat predicting no change between like cases. The others' mean misses were: HISS 0.36 eV (17%), r²SCAN 0.39 eV (18%). At the Si and Ge of a channel, its barriers counted from H₂ in the gas were on average 0.33 eV too low (21%), and its energies to free an H atom 0.48 eV too high (18%). Some of the measured barriers count from H₂ dissolved in the oxide, which could move that first error by 0.1 eV (6%) either way. Those are all in Si, SiGe, SiC or SiO₂, and no other material's, passivant's or step's energy was checked. In 162 cases drawn at random, a wider search from another seed found a top over 0.1 eV lower in r²SCAN for 11, by up to 1.05 eV (65% of its barrier). In 124 cases, VASP's r²SCAN barrier on the same structures differed by 0.01 eV on average (0.9%).", "notes": ["In HSE06 and r²SCAN an atom over 5 Å away moves by over 0.4 Å between the ends, so the energies may include a change in the stack itself.", "In HSE06 the path from the end has to climb at least 1.01 eV out of a well past the top, which is more than its barrier. So no rate is given that way.", "In HSE06 the path passes a well of at least 1.01 eV, so it is more than one step, and only one of its tops was climbed.", "In r²SCAN the path from the end has to climb at least 0.66 eV out of a well past the top, which is more than its barrier. So no rate is given that way.", "In r²SCAN the path passes a well of at least 0.66 eV, so it is more than one step, and only one of its tops was climbed.", "In r²SCAN another route's end, with the products placed otherwise, lies 1.09 eV under this one's, so the barrier from there is that much higher.", "The two paths differ in whether Al234–O245 changes, so some of the functionals' spread may come from that.", "In HSE06, HISS and r²SCAN the start has spin or a change of bonds elsewhere in the stack. Its energy then depends on this thin cell, so no barrier or reaction energy uses it."], "conventions": "The reaction energy is the end's less the start's. Each is this route's own local minimum, with the reactants or the products side by side, and their lowest form can lie well under it. Atoms keep their numbers in the clean stack, but for added ones and the site's own H, which follow those, and z runs across the layers. Each near atom is given in one periodic image, so a bond may cross the cell's edge. An IAO charge is an atom's charge in our DFT code's intrinsic atomic orbitals. This thin cell's gap is wider than the bulk's, so it can hold a carrier on atoms that it would leave in a thick layer.", "bonds_in_HSE06": {"broken": ["H110–Al204", "Al153–O231", "Al189–H263", "Al238–H263"], "formed": ["Ga106–Al189", "O231–H263", "Al234–O245"]}, "reverse_barrier_eV": {"HSE06": 0.1, "HISS": 0.14, "r²SCAN": 0.05}, "paths": {"HSE06": {"distance_along_it_angstrom": [0.0, 1.32, 2.43, 4.2, 5.47, 7.0, 7.44], "uncorrected_energy_eV": [0.0, 1.52, 0.85, 0.51, 0.52, 1.77, 1.66], "lengths_angstrom": {"Ga106–Al189": [3.83, 3.38, 2.98, 2.84, 2.81, 2.69, 2.68], "H110–Al204": [1.92, 2.08, 2.11, 2.66, 3.31, 3.39, 3.33], "Al153–O231": [1.98, 1.96, 1.99, 2.01, 2.04, 2.9, 2.88], "Al189–H263": [1.71, 2.22, 3.04, 3.64, 3.44, 2.52, 2.34], "O231–H263": [2.83, 2.84, 3.17, 3.28, 2.96, 1.26, 1.03], "Al234–O245": [2.55, 2.59, 2.45, 2.13, 2.12, 2.18, 2.16], "Al238–H263": [1.76, 2.29, 2.94, 3.55, 3.58, 3.44, 3.32]}}, "r²SCAN": {"distance_along_it_angstrom": [0.0, 1.17, 2.59, 3.94, 5.38, 6.76, 7.11], "uncorrected_energy_eV": [0.0, 1.23, 0.81, 0.57, 0.6, 1.82, 1.77], "lengths_angstrom": {"Ga106–Al189": [3.82, 3.39, 2.92, 2.83, 2.79, 2.68, 2.67], "H110–Al204": [1.93, 2.09, 2.21, 2.75, 3.39, 3.4, 3.35], "Al153–O231": [1.98, 1.97, 2.0, 2.02, 2.08, 2.89, 2.88], "Al189–H263": [1.71, 2.08, 3.13, 3.61, 3.32, 2.5, 2.36], "O231–H263": [2.83, 2.79, 3.15, 3.26, 2.81, 1.23, 1.05], "Al238–H263": [1.76, 2.11, 3.0, 3.5, 3.55, 3.42, 3.33]}}}, "hydrogen's_vibrations_in_r²SCAN": {"moving_atoms_with_all_others_held": ["H110", "H263"], "harmonic_modes_per_cm": {"start": [643, 756, 794, 1323, 1453, 1593], "top": ["878i", 597, 686, 964, 1142, 1730], "end": [606, 690, 777, 1178, 1706, 2109]}, "zero_point_energy_to_add_eV": {"barrier": {"H": -0.09, "D": -0.063}, "reverse_barrier": {"H": -0.121, "D": -0.085}, "reaction_energy": {"H": 0.031, "D": 0.022}}}, "electrons_in_HSE06": {"gap of In₀.₅Ga₀.₅As, eV": 0.52, "start": {"iao_charges": {"H263": -0.21, "Al189": 1.22, "Al238": 1.26, "Ga106": 0.25, "O231": -0.92}}, "top": {"iao_charges": {"H263": 0.23, "Al189": 1.02, "Al238": 1.16, "Ga106": -0.02, "O231": -0.85}}, "end": {"iao_charges": {"H263": 0.34, "Al189": 1.0, "Al238": 1.16, "Ga106": -0.01, "O231": -0.8}}}, "ends_in_HSE06": {"start": [{"atom": "H263", "bonds_angstrom": {"Al189": 1.71, "Al238": 1.765}, "bond_angles_degrees": [96.7]}, {"atom": "Al189", "bonds_angstrom": {"O193": 1.658, "H263": 1.71, "O231": 1.724, "O187": 1.856}, "bond_angles_degrees": [89.2, 102.2, 102.8, 110.8, 119.4, 123.9]}, {"atom": "Al238", "bonds_angstrom": {"O155": 1.732, "H263": 1.765, "O262": 1.836, "O232": 1.843, "O187": 1.907}}, {"atom": "Ga106", "bonds_angstrom": {"As95": 2.433, "As105": 2.444, "As108": 2.543}, "bond_angles_degrees": [114.1, 119.9, 124.4]}, {"atom": "O231", "bonds_angstrom": {"Al189": 1.724, "Al172": 1.726, "Al153": 1.979}, "bond_angles_degrees": [97.9, 118.5, 143.5]}], "end": [{"atom": "H263", "bonds_angstrom": {"O231": 1.027}}, {"atom": "Al189", "bonds_angstrom": {"O193": 1.654, "O231": 1.828, "O187": 1.898, "Ga106": 2.682}, "bond_angles_degrees": [96.9, 103.4, 106.1, 108.6, 116.1, 122.6]}, {"atom": "Al238", "bonds_angstrom": {"O155": 1.73, "O262": 1.851, "O232": 1.904, "O187": 1.927}, "bond_angles_degrees": [80.1, 81.5, 82.0, 98.5, 139.7, 151.6]}, {"atom": "Ga106", "bonds_angstrom": {"As95": 2.492, "As105": 2.56, "As108": 2.602, "Al189": 2.682}, "bond_angles_degrees": [82.9, 107.9, 108.4, 108.6, 117.3, 128.6]}, {"atom": "O231", "bonds_angstrom": {"H263": 1.027, "Al172": 1.772, "Al189": 1.828}, "bond_angles_degrees": [102.8, 106.7, 146.7]}]}, "near_atoms_in_HSE06_angstrom": {"start": {"H263": [-2.13, 0.35, 0.13], "O231": [0.02, 1.59, 1.47], "As102": [0.16, -1.35, -1.26], "Al172": [1.15, 0.54, 2.23], "Al189": [-1.62, 1.74, 0.98], "O124": [1.51, -1.18, 1.97], "O232": [-1.34, -1.03, 2.36], "Ga100": [1.87, 0.37, -1.59], "O244": [2.45, 1.71, 1.86], "As99": [0.75, 2.63, -1.36], "Al238": [-2.88, -0.47, 1.5], "H110": [2.65, -0.1, -0.17], "Al153": [1.29, 3.03, 0.97], "Al204": [3.05, -1.57, 1.01], "O187": [-2.55, 1.14, 2.47], "O188": [0.43, 0.39, 3.84], "Ga106": [-4.13, 0.73, -1.73], "O193": [-2.27, 3.25, 0.75], "Al148": [-1.42, 0.37, 3.68], "As95": [-2.49, 0.66, -3.53], "O245": [-0.06, -3.81, 2.12], "O180": [0.24, 4.25, 1.89], "O155": [-3.87, -1.89, 1.5], "O262": [-4.5, 0.36, 1.28], "Al147": [-1.59, 4.64, 1.58], "Al234": [-1.51, -5.28, 0.61], "Al168": [-4.56, 1.67, 2.41], "O138": [-2.01, 4.1, 3.34]}, "top, those over 0.1 Å from the start": {"H263": [0.0, 0.0, 0.0], "O231": [-0.26, 0.83, 0.91], "As102": [0.76, -0.86, -1.38], "Al172": [0.93, 0.44, 2.1], "Al189": [-1.87, 1.55, 0.67], "O124": [1.35, -1.3, 2.0], "O232": [-1.57, -1.2, 2.34], "Ga100": [2.41, 0.99, -1.66], "O244": [2.17, 1.69, 1.82], "As99": [0.82, 2.89, -1.44], "Al238": [-3.1, -0.57, 1.39], "H110": [3.34, 1.17, -0.38], "Al153": [1.44, 3.18, 0.85], "Al204": [2.93, -1.77, 1.26], "O187": [-2.69, 1.05, 2.33], "O188": [0.24, 0.39, 3.72], "Ga106": [-3.61, 0.67, -1.19], "O193": [-2.04, 3.21, 0.71], "Al148": [-1.62, 0.29, 3.6], "As95": [-2.44, 0.78, -3.39], "O245": [-0.19, -3.95, 2.06], "O180": [0.3, 4.11, 1.92], "O155": [-4.08, -1.99, 1.54], "O262": [-4.76, 0.24, 1.34], "Al234": [-1.42, -5.21, 0.77], "Al168": [-4.7, 1.59, 2.39], "O138": [-2.06, 4.01, 3.32]}, "end, those over 0.1 Å from the start": {"H263": [-0.11, 0.25, 0.18], "O231": [-0.29, 0.9, 0.95], "As102": [0.74, -0.95, -1.33], "Al172": [0.95, 0.45, 2.14], "Al189": [-1.96, 1.6, 0.68], "O124": [1.35, -1.28, 2.0], "O232": [-1.56, -1.17, 2.32], "Ga100": [2.38, 0.91, -1.65], "O244": [2.17, 1.7, 1.82], "As99": [0.84, 2.86, -1.44], "Al238": [-3.1, -0.56, 1.39], "H110": [3.31, 1.12, -0.37], "Al153": [1.45, 3.19, 0.84], "Al204": [2.93, -1.77, 1.24], "O187": [-2.7, 1.06, 2.34], "O188": [0.23, 0.41, 3.73], "Ga106": [-3.62, 0.67, -1.22], "O193": [-2.07, 3.25, 0.72], "Al148": [-1.63, 0.3, 3.6], "As95": [-2.41, 0.76, -3.4], "O245": [-0.2, -3.95, 2.05], "O180": [0.3, 4.11, 1.92], "O155": [-4.08, -1.98, 1.55], "O262": [-4.76, 0.24, 1.34], "Al234": [-1.41, -5.19, 0.76], "Al168": [-4.73, 1.59, 2.39]}}, "other_routes_in_r²SCAN": ["Its top lies 0.20 eV over the given one's."], "run_times": ["r²SCAN relaxation in our DFT code (262 atoms): 150 s on 16 vCPUs (AMD EPYC).", "r²SCAN single point with a search for lower states in our DFT code, 4 runs (262 atoms): 126 to 218 s each on 32 vCPUs (AMD EPYC, Intel Xeon).", "sketches of the reaction's routes from a model of springs: 6 s on 2 vCPUs (AMD EPYC).", "searches for saddles and their ends with a learned potential, and not DFT (262 atoms): 82 s on one shared H100.", "r²SCAN single point in our DFT code, 4 runs (262 atoms): 91 to 153 s each on 16 vCPUs (AMD EPYC, AMD EPYC 9755, Intel Xeon).", "r²SCAN relaxation of a reaction's end in our DFT code, 8 runs (262 atoms): 199 to 606 s each on 16 vCPUs (AMD EPYC, Intel Xeon).", "r²SCAN elastic band in our DFT code, 2 runs (262 atoms): 1,277 to 1,470 s each on 32 vCPUs (AMD EPYC, Intel Xeon).", "HSE06 relaxation in our DFT code (262 atoms): 30 s on one H200.", "HSE06 single point with a search for lower states in our DFT code (262 atoms): 59 s on one H200.", "HSE06 relaxation of a reaction's end in our DFT code, 2 runs (262 atoms): 232 to 551 s each on 32 vCPUs (AMD EPYC, AMD EPYC 9755).", "HSE06 elastic band in our DFT code (262 atoms): 2,960 s on 60 vCPUs (AMD EPYC).", "HSE06 single point with a search for lower states in our DFT code, 3 runs (262 atoms): 56 s each on one H100.", "HISS single point with a search for lower states in our DFT code, 4 runs (262 atoms): 71 to 85 s each on one H100.", "r²SCAN displacements of hydrogen in our DFT code, 3 runs (262 atoms): 600 to 1,308 s each on 16 vCPUs (AMD EPYC, Intel Xeon)."]}